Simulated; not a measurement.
{"material": "amorphous Si₈₂Y₁₈ oxynitride with 39% N", "nominal_atomic_percent": {"N": 23.99, "O": 37.52, "Si": 31.56, "Y": 6.93}, "how_its_cells_were_made": "The learned potential PET-MAD-S 1.6 cooled 6 melts of about 101 atoms (starting temperature 3600 to 4300 K) at 79 to 95 K/ps, with its pressure corrected to DFT's, to 45% of their starting temperature, and then to 300 K in a few ps. VASP, in r²SCAN+rVV10 without spin, then relaxed each glass's atoms and volume at 0 K. Springs kept the hot anions from pairing. So fast a quench leaves more disorder than a real glass has, and the composition may really crystallise or unmix.", "cells": 6, "density": {"method": "The volume that VASP's r²SCAN+rVV10 gave after the learned potential's quench.", "known_error": "It was 4% from the measured density (root mean square) in 45 oxide glasses and dense films.", "g_per_cm3": 3.19}, "thermal_conductivity": {"method": "Calculated by the harmonic theory of Allen and Feldman, in r²SCAN+rVV10 without spin, by our plane-wave PAW DFT code. That relaxed each cell's atoms again at its volume, to 0.003 eV/Å, and found its force constants by perturbation theory, at 500 eV and Γ. They were interpolated to 4×4×4 wavevectors, with the long-ranged forces of the Born charges. A mode's diffusivity sums its couplings to the others by the heat flux, and we gave that sum's delta function a Gaussian's standard deviation of 1.5 to 1.6 meV, which is four spacings of the lower half of the modes. The modes have Bose–Einstein statistics, and the structure is frozen at every temperature. Anharmonicity, the long free paths of sound waves, any electrons' heat and a film's interfaces are left out.", "known_error": "It usually reads low, and it failed its check on films. For about 55 bulk oxide glasses at room temperature, it gave a median 0.8 of the measured value, and 0.65 to 1.1 for eight in ten. About a quarter of those were measured as diffusivities, which we multiplied by our own heat capacities. For 19 oxide and nitride films the median was 0.8 too, but that range was 0.5 to 1.6, and it predicted the changes between one laboratory's films no better than assuming none. In–Zn and In–Ga–Zn oxides read 0.45 to 0.75, and no oxide of Hf or Zr could be checked. Other temperatures are nearly unchecked, and the cold values can be much lower still, as Si₃N₄'s was at 100 K.", "numerical_tests": "In tests on three to fourteen oxide cells each, other k-points, a higher cutoff or HSE06 moved the value at 300 K by under 2%. Twice the atoms moved Al₂O₃'s by 2%, and SiO₂'s by −1 ± 8%. VASP's force constants, with our own sum, agreed within 3% in two cells.", "at_300_k_w_per_m_k": 0.904, "its_standard_error_over_the_cells": 0.02, "by_cell_at_300_k_w_per_m_k": {"1": 0.887, "2": 0.987, "3": 0.893, "4": 0.898, "5": 0.87, "6": 0.89}, "thermal_diffusivity_at_300_k_mm2_per_s": 0.457, "by_temperature_w_per_m_k": {"100 K": 0.399, "150 K": 0.586, "200 K": 0.723, "250 K": 0.826, "300 K": 0.904, "400 K": 1.01, "500 K": 1.08, "600 K": 1.12}}, "minimum_thermal_conductivity": {"method": "Cahill and Pohl's formula, for comparison, with the speeds of sound from Voigt's averages of VASP's r²SCAN+rVV10 elastic constants. For those a learned potential proposed how the ions follow a strain.", "known_error": "For about 75 oxides and nitrides, the value at 300 K was a median 1.0 times the measured one, and 0.7 to 1.6 for eight in ten. Such cells' Young's moduli average about a fifth under the measured ones, so the speeds are probably a tenth low.", "longitudinal_and_transverse_speeds_km_per_s": [7.1, 3.97], "at_300_k_w_per_m_k": 1.2, "at_high_temperature_w_per_m_k": 1.5}, "thermodynamics": {"method": "Our harmonic sums over the same r²SCAN+rVV10 modes of our DFT code, at constant volume.", "known_error": "They weren't checked against measurements. They leave out anharmonicity, expansion, the glass transition and the configurational entropy.", "heat_capacity_j_per_g_k": {"100 K": 0.206, "150 K": 0.336, "200 K": 0.447, "250 K": 0.542, "300 K": 0.62, "400 K": 0.737, "500 K": 0.815, "600 K": 0.867}, "vibrational_entropy_at_300_k_j_per_k_and_mole_of_atoms": 13.6, "zero_point_energy_mev_per_atom": 100.0}, "vibrations": {"method": "Our sums over the same harmonic r²SCAN+rVV10 modes and Allen–Feldman diffusivities of our DFT code, with the cells pooled. A participation ratio is 1 where all atoms share a mode's energy equally.", "known_error": "They weren't checked against measurements. In four cells of various glasses, VASP's wavenumbers agreed within about 5 cm⁻¹ (root mean square). So small a cell describes the lowest band poorly, and overstates a localised mode's participation ratio.", "columns": ["per cent of the modes", "their mean diffusivity in mm²/s", "per cent of the conductivity at 300 K", "their mean participation ratio at Γ", "per cent of the infrared intensity at Γ, by the Born charges of every cell"], "by_wavenumber_per_cm": {"0 to 100": [4.2, 0.888, 13.3, 0.18, 0.4], "100 to 200": [12.1, 0.604, 25.3, 0.33, 1.8], "200 to 300": [12.5, 0.505, 20.2, 0.44, 2.4], "300 to 400": [13.0, 0.447, 16.7, 0.47, 4.5], "400 to 500": [12.0, 0.376, 11.2, 0.45, 8.7], "500 to 600": [7.5, 0.296, 4.7, 0.38, 5.3], "600 to 700": [6.3, 0.25, 2.7, 0.29, 5.0], "700 to 800": [6.9, 0.222, 2.1, 0.27, 10.0], "800 to 900": [7.2, 0.193, 1.5, 0.21, 19.2], "900 to 1000": [6.8, 0.174, 0.9, 0.17, 18.6], "1000 to 1100": [6.5, 0.247, 1.0, 0.18, 15.3], "1100 to 1200": [4.2, 0.232, 0.4, 0.11, 6.6], "1200 to 1300": [0.7, 0.127, 0.0, 0.04, 1.7], "1300 to 1400": [0.2, 0.051, 0.0, 0.02, 0.4]}}, "dielectric_response": {"method": "Perturbation theory in r²SCAN+rVV10 by our DFT code, on a shifted 2×2×2 mesh, with the ions' part from the harmonic modes at Γ. One soft mode can dominate that part in a cell, so these are medians over every cell.", "known_error": "These weren't themselves checked against measurements. In 356 oxide cells both constants were a median 2% above those of a method in VASP, whose static constant erred by about 25% against measured oxides. That one was 1.6 to 1.8 times too high for five of nine films with much La or Zr, and only 0.4 to 0.6 of the four highest measured constants, those of Nb₂O₅, SrTa₂O₆, LaLuO₃ and a bismuth borate.", "electronic_dielectric_constant": 3.21, "static_dielectric_constant": 8.35, "mean_born_charges_e": {"N": -2.27, "O": -1.92, "Si": 3.21, "Y": 3.65}}, "run_times": ["r²SCAN+rVV10 relaxation, perturbation theory with a field and Allen–Feldman sums in our DFT code, 6 runs (96 to 104 atoms): 333 to 484 s each on 16 vCPUs (AMD EPYC)."]}